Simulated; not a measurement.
{"material": "amorphous As₂₂Sb₂₁Ge₂₀Te₃₇", "family": "selector and phase-change alloys", "design": {"base": "Te", "second": "As", "second_percent": 22, "third": "Ge", "third_percent": 20, "fourth": "Sb", "fourth_percent": 21}, "nominal_atomic_percent": {"As": 22.0, "Ge": 20.0, "Sb": 21.0, "Te": 37.0}, "method": "A learned potential (a NEP) cooled 6 melts of about 100 atoms (starting temperature 1200 K) at 0.7 K/ps, under 0.3 GPa, and another, PET-MAD, annealed them. r²SCAN+rVV10 then relaxed each glass's atoms and volume at 0 K. The melts were cooled under a load, which was chosen to bring six trial glasses near their measured densities. So fast a quench leaves more disorder than a real glass has, and the composition may really crystallise or unmix. The cells were relaxed in r²SCAN+rVV10 at one k-point, without spin, first by VASP and then more tightly by our DFT code, which moved a cell's atoms by up to 0.75 Å. The density, the neighbours, the spectrum and HSE06's levels are our DFT code's, of the cells as it left them. The moduli, the formation energy and any dielectric constant are VASP's, of the cells as VASP had left them. A cell counts as relaxed if no force is over 0.15 eV/Å. A learned potential proposes how the ions follow a strain or a field, and directions in which it slides are pinned. That can leave one cell's modulus a fifth too high. The moduli are Voigt's averages, an upper bound. Neighbours are counted within 0.4 Å of the sum of their covalent radii but not across four-membered rings, and their means are over the atoms. The mean bond length averages each kind of bond's median. The formation energy is from the elements' crystals and molecules, whose runs had their own cutoff and k-meshes, with no correction. The electrons' responses are plain r²SCAN's. The spectrum is our DFT code's, of independent electrons on a 2×2×2 mesh, with the empty bands raised by HSE06's shift. Tauc's line is fitted where α is 100,000 to 400,000 per cm. The index is at 1550 nm, from that spectrum alone. The index leaves out the defects' absorption, below the Tauc gap or under 0.25 eV in r²SCAN. A nearly gapless cell's index can be a fifth from the others'. In plain r²SCAN the mean gap of the cells is 0.47 eV at Γ, but 0.26 eV on the spectrum's mesh, so a gap at Γ can overstate a cell's band gap.", "check_against_measurements": {"summary": "Against measurements on chalcogenide films and glasses, this method's mean error, and its root-mean-square error in a change, were: density 3% low and 4% (32 cases, and 1 with no value); Young's modulus 14% low and 20% (32 cases); index 7% high and 11% (18 cases); dielectric constant κ 4% high and 24% (8 cases, and 2 with no value); Tauc gap 22% low and 29% (27 cases). Over amorphous materials of all sorts, they were 1% high and 2% for 50 bond lengths, and 1% high and 13% for 53 coordination numbers. Between like materials the Tauc gap did no better than predicting no change. There were too few cases to judge dielectric constant κ. No formation energy or thermal conductivity was compared. The check didn't have our DFT code's relaxation, spectra and levels, so the errors with those are untested.", "properties": {"density": {"bar": "met", "least_change_taken_as_resolved": "10%"}, "Young's modulus": {"bar": "missed, with an error in a change of 20%, against a bar of 13% and 44% for predicting no change", "least_change_taken_as_resolved": "22%"}, "refractive index": {"bar": "missed, with an error in a change of 11%, against a bar of 3.5% and 22% for predicting no change", "least_change_taken_as_resolved": "13%"}, "mean bond length": {"bar": "missed, with an error in a change of 2.7% among films, against a bar of 2% and 22% for predicting no change", "least_change_taken_as_resolved": "4%"}, "mean coordination number": {"bar": "missed, with an error in a change of 13% (15% among films), against a bar of 10% and 69% for predicting no change", "least_change_taken_as_resolved": "17%"}}, "failed": {"Tauc gap, between like materials": "an error in a change of 29%, against a bar of 9% and 24% for predicting no change"}}, "density_g_per_cm3": {"mean": 5.533, "standard_error": 0.027, "cells": 6}, "youngs_modulus_gpa": null, "refractive_index": {"mean": 4.707, "standard_error": 0.082, "cells": 6}, "tauc_gap_ev": {"mean": 0.581, "standard_error": 0.036, "cells": 6}, "mean_coordination": {"mean": 2.91, "standard_error": 0.02, "cells": 6}, "mean_bond_length_angstrom": {"mean": 2.678, "standard_error": 0.006, "cells": 6}, "formation_energy_ev_per_atom": {"mean": 0.064, "standard_error": 0.004, "cells": 6}, "reuss_lower_bound_on_youngs_modulus_gpa": null, "neighbours": {"As": {"As": {"number": 0.788, "median_distance_angstrom": 2.475}, "Ge": {"number": 1.076, "median_distance_angstrom": 2.475}, "Sb": {"number": 0.833, "median_distance_angstrom": 2.697}, "Te": {"number": 0.341, "median_distance_angstrom": 2.639}}, "Ge": {"As": {"number": 1.183, "median_distance_angstrom": 2.475}, "Ge": {"number": 0.333, "median_distance_angstrom": 2.509}, "Sb": {"number": 0.358, "median_distance_angstrom": 2.708}, "Te": {"number": 1.983, "median_distance_angstrom": 2.646}}, "Sb": {"As": {"number": 0.873, "median_distance_angstrom": 2.697}, "Ge": {"number": 0.341, "median_distance_angstrom": 2.708}, "Sb": {"number": 0.476, "median_distance_angstrom": 2.92}, "Te": {"number": 1.452, "median_distance_angstrom": 2.889}}, "Te": {"As": {"number": 0.203, "median_distance_angstrom": 2.639}, "Ge": {"number": 1.072, "median_distance_angstrom": 2.646}, "Sb": {"number": 0.824, "median_distance_angstrom": 2.889}, "Te": {"number": 0.09, "median_distance_angstrom": 2.946}}}, "spectrum": {"note": "Near and below the gap it includes the defect states that so fast a quench leaves. There one cell's transition can dominate, and so coarse a mesh can exaggerate it. Points that those lowest transitions dominate are left out.", "photon_energy_ev": [0.1, 1.1, 1.6, 2.1, 2.6, 3.1, 3.6], "epsilon_2": [0.0, 8.556, 14.041, 17.249, 17.698, 17.248, 15.708]}, "each_cells_hse06_gap_between_levels_at_gamma_ev": [0.879, 0.522, 0.757, 0.463, 0.749, 0.747], "hse06_shift_of_the_spectrum_ev": 0.261, "each_cells_refractive_index": [4.576, 4.635, 4.999, 4.896, 4.494, 4.66], "notes_on_the_results": {"why_null": "Values of youngs_modulus_gpa and reuss_lower_bound_on_youngs_modulus_gpa that aren't known to be sound are left out.", "remarks": ["Cell 2 gave no response to a field. As VASP had left it, its gap in r²SCAN is under 0.25 eV on the spectrum's finer mesh, which is too narrow for a finite field, and its response is left out.", "Cell 3 gave no response to a field. As VASP had left it, its gap in r²SCAN is under 0.25 eV on the spectrum's finer mesh, which is too narrow for a finite field, and its response is left out.", "Cell 4 gave no response to a field. As VASP had left it, its gap in r²SCAN is under 0.25 eV, which is too narrow for a finite field.", "HSE06's highest filled and lowest empty levels at Γ may be a defect's.", "HSE06's shift is how much further apart it puts the six levels on each side of the gap, on average, than r²SCAN does.", "Tauc's line is fitted to the cells' mean r²SCAN spectrum of independent electrons, raised by HSE06's shift, where α is 100,000 to 400,000 cm⁻¹.", "The cells that have a spectrum have a mean density of 5.533 g/cm³.", "These cells' mean spectrum absorbs at the index's wavelength (α is about 50,000 cm⁻¹), so that figure is the real part."]}, "run_times": ["melt and quench on a learned NEP in LAMMPS, and an anneal on PET-MAD-S 1.6, 6 runs (98 to 102 atoms): 815 to 1,199 s each on 4 vCPUs (AMD EPYC).", "r²SCAN+rVV10 relaxation in our DFT code, 6 runs (98 to 102 atoms): 92 to 205 s each on 8 vCPUs (AMD EPYC, Intel Xeon).", "r²SCAN optical spectrum and HSE06 levels in our DFT code, 6 runs (98 to 102 atoms): 154 to 286 s each on 16 vCPUs (AMD EPYC, Intel Xeon)."]}